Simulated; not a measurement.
{"formula": "Gd2AgSi3", "space_group": "Imm2", "property": "orbital make-up of the electronic states", "method": {"name": "r²SCAN, with Löwdin's projections of the states", "program": "our DFT code", "known_error": "In our tests on 61 crystals, our DFT code and VASP agreed within 0.05 eV on a centre and 1 point on a share nine times in ten, but another choice of orbitals often changes a share by 10 to 60% of itself, and typically moves a centre by 0.1 eV, or by 0.3 for an early metal's d and 0.7 for a metal's p."}, "notes": ["Our DFT code projects the states on free atoms' orbitals, made orthogonal by Löwdin's method, and our own script averages over energy, so counts and shares are approximate.", "A shell's centre is the mean energy of the middle 80% of its filled states, over all its element's atoms, and its marks are the means around their 10% and 90% points. Its count includes its share of the bonds, so a formally empty shell has one too.", "r²SCAN puts Gd's filled 4f states about 3 eV too high, and its empty ones too low.", "Energies are from the Fermi level, and states are counted down to −12 eV, or −17 for Gd 5d and Si 3p. A shell may have gaps between its marks, so its centre is a mean and needn't be a level. Weight in a distant band can pull a mark far out, and the centre too.", "Densities of states are of both spins, and are converged to about 5%, except beside narrow peaks and in dips. Those at the Fermi level are averaged over about 0.1 eV, so beside a steep edge they take in its tail.", "The rest of the states lies in shells that aren't named, such as most elements' outer s, or in no orbital, as between the atoms. Most metals' empty p shells aren't projected on, so their neighbours' counts and shares take in part of that weight.", "The d shell of Gd is wide enough to take in part of the neighbours' states, so its weight in the filled states and at the Fermi level can be too high.", "These states are calculated without spin–orbit coupling, which would split Gd 4f.", "The remaining notes are on the crystal's structure and ground state.", "r²SCAN can choose the wrong magnetic order in a metal."], "values": {"filled_shells": {"Gd 5d": {"electrons_per_atom": 2.3, "centre_eV": -2.52, "lower_mark_eV": -7.8, "upper_mark_eV": -0.4}, "Gd 4f": {"electrons_per_atom": 7.0, "centre_eV": -5.45, "lower_mark_eV": -5.6, "upper_mark_eV": -5.3}, "Ag 4d": {"electrons_per_atom": 9.7, "centre_eV": -5.98, "lower_mark_eV": -6.9, "upper_mark_eV": -4.7}, "Si 3p": {"electrons_per_atom": 3.0, "centre_eV": -3.57, "lower_mark_eV": -7.6, "upper_mark_eV": -1.1}}, "states_at_the_fermi_level_per_eV_per_atom": 0.38, "mean_states_per_eV_per_atom_in_ranges_from_the_fermi_level": {"−1.5 to 0 eV": 0.42, "−0.3 to 0 eV": 0.33, "0 to 0.3 eV": 0.36, "0 to 1.5 eV": 0.64}, "shares_at_the_fermi_level_percent": {"Gd 5d": 52, "Si 3p": 23, "Gd 4f": 4, "Ag 4d": 2, "the rest": 19}, "states_at_the_fermi_level_per_eV_per_atom_of_its_element": {"Gd 5d": 0.6, "Gd 4f": 0.047, "Ag 4d": 0.05, "Si 3p": 0.17}}, "structure": {"cell": {"a": 4, "b": 4.237, "c": 14.332}, "sites": [["Gd", "2a", 0, 0, 0], ["Gd", "2b", 0, 0.5, 0.2672], ["Ag", "2a", 0, 0, 0.5953], ["Si", "2a", 0, 0, 0.4264], ["Si", "2b", 0, 0.5, 0.678], ["Si", "2b", 0, 0.5, 0.8391]], "relaxed_in": "r²SCAN", "starting_structure": "a calculated one, made by putting other elements into a structure from the Materials Project or the Crystallography Open Database and relaxing it with the learned potential PET-OMat"}, "ground_state": {"method": "r²SCAN", "program": "our DFT code", "energy_above_hull_meV_per_atom": 0, "magnetic_order": "antiferromagnetic"}, "notes_on_the_results": {"notes": ["Within 1.5 eV of the Fermi level the density of states, per eV and atom and averaged over about 0.1 eV, is highest (3.77) at the upper end of that range. Within 1.5 eV of the Fermi level it is lowest (0.23) at +0.45 eV."]}, "run_times": {"this_property": ["Our DFT code, r²SCAN single point with density of states (12 atoms, 243 k-points, 1,360-point k-mesh for the density of states, spin-polarised): 1.7 min on 16 vCPUs (Intel Xeon)."]}}